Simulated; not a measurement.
{"formula": "Sr2Pd4Zn3Al", "space_group": "P-4m2", "property": "electric field gradients and quadrupole couplings", "method": {"name": "r²SCAN", "program": "our DFT code", "known_error": "In our tests on 74 crystals, 83 quadrupole couplings of various elements lay typically 10% from the measured ones, and within 25% four times in five, though small ones can be far off."}, "notes": ["The gradients are for atoms at rest. Vzz is the tensor's principal value of largest size. A coupling is the size of eQVzz/h, for the isotope's tabulated quadrupole moment Q (Stone, IAEA, INDC(NDS)-0833, 2021). A site's number counts its element's sites in the structure's order."], "caution": "Some of these results are doubtful; see the notes after them.", "values": {"sites": {"Sr": {"Vzz_1e21_V_per_m2": -1.02, "asymmetry": 0.37, "isotope": "87Sr", "quadrupole_coupling_size_MHz": 7.55, "highest_NQR_line_MHz": 1.24}, "Pd1": {"Vzz_1e21_V_per_m2": 7.73, "asymmetry": 0.0, "isotope": "105Pd", "quadrupole_coupling_size_MHz": 123, "highest_NQR_line_MHz": 37.0}, "Pd2": {"Vzz_1e21_V_per_m2": 7.81, "asymmetry": 0.0, "isotope": "105Pd", "quadrupole_coupling_size_MHz": 125, "highest_NQR_line_MHz": 37.4}, "Pd3": {"Vzz_1e21_V_per_m2": -4.52, "asymmetry": 0.04, "isotope": "105Pd", "quadrupole_coupling_size_MHz": 72.2, "highest_NQR_line_MHz": 21.7}, "Zn1": {"Vzz_1e21_V_per_m2": 2.8, "asymmetry": 0.0, "isotope": "67Zn", "quadrupole_coupling_size_MHz": 8.25, "highest_NQR_line_MHz": 2.48}, "Zn2": {"Vzz_1e21_V_per_m2": -4.58, "asymmetry": 0.01, "isotope": "67Zn", "quadrupole_coupling_size_MHz": 13.5, "highest_NQR_line_MHz": 4.05}, "Al": {"Vzz_1e21_V_per_m2": -0.15, "asymmetry": 0.0, "Vzz_axis": "along c", "isotope": "27Al", "quadrupole_coupling_size_MHz": 0.544, "highest_NQR_line_MHz": 0.163}}}, "structure": {"cell": {"a": 4.324, "c": 10.516}, "sites": [["Sr", "2g", 0, 0.5, 0.2414], ["Pd", "1a", 0, 0, 0], ["Pd", "1b", 0.5, 0.5, 0], ["Pd", "2g", 0, 0.5, 0.627], ["Zn", "1c", 0.5, 0.5, 0.5], ["Zn", "2g", 0, 0.5, 0.8716], ["Al", "1d", 0, 0, 0.5]], "relaxed_in": "r²SCAN", "starting_structure": "a calculated one from the Alexandria database"}, "ground_state": {"method": "r²SCAN", "program": "our DFT code", "energy_above_hull_meV_per_atom": 31, "magnetic_order": "none"}, "notes_on_the_results": {"notes": ["At Al, a coarser mesh of k-points changes the gradient by 13%.", "By Löwdin's projections, Al's p orbital along the axis of Vzz holds 0.78 electrons, and the two across it 0.80 each on average. These counts move charge from anions to cations, so they compare only between sites with like neighbours, and to about 0.03 electron. In our tests an imbalance of under 0.2 electron followed the gradient poorly.", "The gradient at Pd1, Pd2 and Pd3 is what is left of large parts that cancel. In our repeats of gradients over 0.3 × 10²¹ V/m² that passed our other checks, our DFT code's and VASP's sizes differed by over a quarter at 3 of 36 sites of Pd and 12 of 55 of Pt.", "At Sr, Pd1, Pd2, Pd3, Zn1 and Zn2, a coarser mesh of k-points may change the gradient by up to a quarter, or by 0.04 × 10²¹ V/m² where it is small."]}, "run_times": {"this_property": ["Our DFT code, r²SCAN single point with electric field gradients, 2 runs (10 atoms): 15 s (968 k-points) and 21 s (1,960 k-points) on 16 vCPUs (AMD EPYC).", "Our DFT code, r²SCAN single point (10 atoms, 432 k-points): 32 s on 4 vCPUs (AMD EPYC).", "Together these used 12 vCPU-minutes."]}}